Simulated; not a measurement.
{"formula": "Ti5In2Ga", "space_group": "I4/mmm", "property": "magnetic moments under pressure", "method": {"name": "r²SCAN, from cells of slightly less and more volume with the shape and atoms relaxed, at 0 K", "program": "dft", "known_error": "In our tests of r²SCAN on three strongly magnetic metals, the net moment's fall with pressure was within 12% of the measured one in two of them, but three times too small in YFe₂, and in 29 crystals whose d ln m/d ln V was 1 or more, another meta-GGA found no magnetic order in half, and typically differed by a factor of two in the rest."}, "notes": ["The remaining notes are on the crystal's structure and ground state.", "r²SCAN can give a metal moments that are too large, or that the real one lacks, and can choose the wrong order."], "caution": "The crystal's structure or ground state is in some doubt; see the notes after the results.", "structure": {"cell": {"a": 4.092, "c": 17.007}, "sites": [["Ti", "2a", 0, 0, 0], ["Ti", "8g", 0, 0.5, 0.1168], ["In", "4e", 0, 0, 0.2492], ["Ga", "2b", 0, 0, 0.5]], "relaxed_in": "r²SCAN", "starting_structure": "a calculated one from the Alexandria database"}, "values": {"log_moment_slope_with_log_volume": 2.4, "hydrostatic_bulk_modulus_GPa": 105}, "ground_state": {"method": "r²SCAN", "program": "dft", "energy_above_hull_meV_per_atom": 35, "magnetic_order": "antiferromagnetic", "kind_of_order_is_decided_in_this_method": false}, "notes_on_the_results": {"notes": ["With 2% less and more volume (steps of 0.02 in ln V), and the shape and atoms relaxed, in the same magnetic order, the pressure changes by +2.18 and −2.03 GPa, which is a bulk modulus of 105 GPa. Each 1% of volume changes a by 0.32% and c by 0.37%.", "The integral of the spin density's size, which is 0.46 μB per atom, changes by −5.18% when squeezed and by +4.41% when stretched, so d ln m/d ln V is 2.40.", "The remaining notes are on the crystal's structure and ground state.", "The magnetic order is undecided, since the lowest states are too close to rank with confidence."]}, "run_times": {"this_property": ["r²SCAN relaxation in a fixed cell, 5 runs (16 atoms, 288 k-points, spin-polarised): from 26 s to 42 s (both of those: 3 steps) on 16 vCPUs (Intel Xeon), summing to 2.7 min."]}}